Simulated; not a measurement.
{"step": "CH3NH2* → CH2NH2* + H*", "face": "ScSi(010)", "about": "Part of a network of reactions for the thermal atomic layer deposition of ScSi on itself. The slab was cut from the crystal at rev-vdW-DF2's lattice (a = 3.975, b = 9.870, c = 3.658 Å), and is 7.6 Å thick, with its lowest 50% of atoms held and Sc and Si outermost. In rev-vdW-DF2 it had the lowest surface energy of 26 endings of 9 low-index faces that aren't polar, each in its smallest cell, at chemical potentials midway between those of the film's equilibria with its two neighbouring solids. In rev-vdW-DF2's tests of this slab with Cl, CO and an adatom, a finer k-mesh than the energies' moved an energy of adsorption by up to 0.01 eV (0.6%), a wider cell (where the site was the same) by 0.007 eV (0.3%), and more held layers by 0.02 eV (1.1%), where the percentages are of those energies' mean size. Its low work function can bring the program's warning of density in the vacuum, but 7.5 Å more vacuum moved the energies of HN(CH₃)₂, CH₃ and Br by at most 0.001 eV (0.1% of their binding).", "method": "Plane-wave PAW DFT in our DFT code. rev-vdW-DF2 made the structures and vibrations, from starts that learned potentials proposed, and r²SCAN+rVV10, optB88-vdW and RPBE are single points on those structures. optB88-vdW is close kin to rev-vdW-DF2, so their agreement shows little, and RPBE has no dispersion, so it binds large fragments too weakly. A star marks what is adsorbed. Each fragment is alone in its cell on a clean face, where a film that grows is crowded and rough. Energies are electronic, with no zero-point energy unless they say so. The slab is Sc32Si32, with its lowest 32 atoms held, in a cell of 1.16 nm² by 25 Å, with a dipole correction. Its k-mesh is 2×2 shifted for structures and 3×3 for energies, which are extrapolated from a Gaussian smearing of 0.2 eV. Each energy had a search for lower electronic states. rev-vdW-DF2's also tested for a magnet, and the other methods have spin only where it found one. Wavenumbers are with the slab held still, so by the reduced mass the stretch of a bond to one of its atoms is too low, by up to about half where that atom is much the lighter. Reactants and products are each at their lowest found, and apart, from runs that aren't among those timed here. Free molecules and solids were relaxed in rev-vdW-DF2 too, in cells and meshes of their own, and each method has one cutoff for them and the slab. Atoms count as bonded within 1.22 times the sum of their covalent radii plus 0.1 Å, and hollows of different stacking aren't told apart.", "search": "The learned potential PET-MAD began 18 scans and 40 guesses with the bonds half made, and refined the lowest, which it also tried at 24 other places. Another learned potential climbed from 32 copies of the lowest tops. DFT tried 3 of the lowest paths, and a lower one may exist. Moves between sites and conformers are taken to be faster than the step. One calculator jumped between all these structures, which is the likely cause of any warning on its trajectory's energy.", "known_errors": ["Against 15 barriers of small molecules on Ru, Rh, Ir and NiAl, derived from measurements (three are those of functionals that match molecular beams, one of them RPBE), the mean absolute error was 0.41 eV (46% of the mean size) in rev-vdW-DF2, 0.50 (55%) in r²SCAN+rVV10, 0.35 (39%) in optB88-vdW and 0.16 (18%) in RPBE. On average rev-vdW-DF2 put the 7 from the gas 0.56 eV (77%) too low, the 5 splittings on the surface 0.29 eV (31%) too low and the 3 recombinations 0.28 eV (22%) too high. In rev-vdW-DF2, 29 differences between them of over 0.2 eV (0.87 on average) were 58% off, and 86% had the right sign. So rev-vdW-DF2 missed our pass mark (0.2 eV and 25%, with differences under 50% off and 85% right in sign). RPBE met it. Trends between faces are barely tested. No measured case had a halogen, a precursor or a large ligand, or was on Mo or a silicide.", "A random 162 steps were searched again on PET-MAD alone, about three times as hard and from another seed. In rev-vdW-DF2 its top was over 0.1 eV lower (about 14% of a typical barrier) in 24, and that much higher in 11. Only 10 of the lower ones were converged saddles that lead to the products, and those were at most 0.5 eV lower.", "As a test of the program alone, VASP made r²SCAN+rVV10 single points on the same structures for 1099 steps of smaller fragments without spin. Its barriers differed from our DFT code's by a mean 0.004 eV (0.6% of their mean size), and by at most 0.03."], "outcome": "The top is a saddle that was converged on DFT's forces, with a negative curvature along its mode. DFT relaxations from its two sides gave the structures before and after it. Those could stop at 0.05 eV/Å, so either may be a shelf and no true minimum.", "top_above_the_reactants_eV": {"rev-vdW-DF2": 1.18, "r²SCAN+rVV10": 1.25, "optB88-vdW": 1.21, "RPBE": 1.42, "range": "0.24 eV, 19% of their mean size (0.07 eV without RPBE)"}, "top_above_the_free_molecule_eV": {"rev-vdW-DF2": 0.01, "r²SCAN+rVV10": 0.02, "optB88-vdW": 0.0, "RPBE": 0.76, "range": "0.76 eV, 385% of their mean size (0.02 eV without RPBE)", "signs": "too near zero to tell"}, "reaction_energy_eV": {"rev-vdW-DF2": 0.08, "r²SCAN+rVV10": 0.04, "optB88-vdW": 0.0, "RPBE": 0.19, "range": "0.19 eV, of values near zero (0.08 eV without RPBE)", "signs": "too near zero to tell"}, "rates": {"about": "By transition-state theory, at kT/h over the highest in free energy of the top and the two sides, with no tunnelling, diffusion or count of equivalent paths. Where two fragments meet, a constant is per site, and is to be multiplied by both coverages. The adsorbate's atoms vibrate harmonically on a rigid slab, with imaginary modes and those under 50 cm⁻¹ raised to that, which understates the entropy of what is loosely bound.", "°C": [200, 300, 400], "forward": {"rev-vdW-DF2_zero_point_change_to_the_top_eV": -0.21, "rev-vdW-DF2_prefactor_over_the_top_at_300_°C_per_s": "4.3e+11", "log10_rate_constant_per_s": {"rev-vdW-DF2": [1.3, 3.1, 4.4], "r²SCAN+rVV10": [0.6, 2.5, 3.9], "optB88-vdW": [1.0, 2.9, 4.2], "RPBE": [-1.3, 1.0, 2.6], "range": [2.6, 2.1, 1.8], "range_without_RPBE": [0.7, 0.6, 0.5]}}, "backward": {"rev-vdW-DF2_zero_point_change_to_the_top_eV": -0.01, "rev-vdW-DF2_prefactor_over_the_top_at_300_°C_per_s": "4.4e+12", "log10_rate_constant_per_s": {"rev-vdW-DF2": [1.0, 3.1, 4.5], "r²SCAN+rVV10": [-0.1, 2.1, 3.7], "optB88-vdW": [-0.2, 2.1, 3.7], "RPBE": [-0.4, 1.9, 3.5], "range": [1.4, 1.2, 1.0], "range_without_RPBE": [1.2, 1.0, 0.8]}}, "from_the_gas": {"about": "Of an ideal gas that is trapped at every collision, and then either leaves or takes this step, on 15 sites a nm².", "collisions_per_site_and_s_at_10_Pa": [14000.0, 13000.0, 12000.0], "log10_chance_per_collision": {"rev-vdW-DF2": [-3.1, -3.2, -3.3], "r²SCAN+rVV10": [-3.2, -3.3, -3.3], "optB88-vdW": [-3.0, -3.1, -3.2], "RPBE": [-11.1, -9.8, -8.9], "range": [8.1, 6.7, 5.7], "range_without_RPBE": [0.2, 0.2, 0.1]}}}, "in_rev-vdW-DF2": {"apart": {"CH3NH2*": "N to 1 Sc", "CH2NH2*": "C to 1 Sc; N to 1 Sc", "H*": "H to 2 Sc"}, "along_the_path": {"before": {"eV_against_the_top_on_the_structures_mesh": -1.18, "parting_C1–H4_Å": 1.1, "bonded": "N to 1 Sc"}, "top": {"eV_against_the_top_on_the_structures_mesh": 0.0, "parting_C1–H4_Å": 1.69, "bonded": "C to 1 Sc; H to 1 Sc and 1 Si; N to 1 Sc"}, "after": {"eV_against_the_top_on_the_structures_mesh": -0.65, "parting_C1–H4_Å": 2.93, "bonded": "C to 1 Sc; H to 2 Sc; N to 1 Sc"}}, "at_the_top": {"bonds_to_the_slab_Å": {"C1–Sc(s)": [2.4], "H4–Si(s)": [1.87], "H4–Sc(s)": [1.98], "N5–Sc(s)": [2.36]}, "own_bonds_Å": {"C1–H2": 1.1, "C1–H3": 1.11, "C1–N5": 1.49, "N5–H6": 1.03, "N5–H7": 1.03}, "bader_charge_e": -0.71, "bader_charges_e": {"C1": -0.0, "H2": -0.01, "H3": -0.03, "H4": -0.27, "N5": -1.07, "H6": 0.33, "H7": 0.34}, "work_function_eV": {"clean": 2.93, "with_it": 2.69}, "d_band_centre_of_the_bonded_atoms_when_clean_eV": 1.38, "largest_move_of_a_slab_atom_Å": 0.11, "wavenumbers_cm-1": "985i 116 150 211 272 341 416 565 732 910 986 1009 1139 1252 1283 1396 1539 2828 2956 3261 3344", "structure_Å": "C1 0.00 0.00 2.20; H2 0.68 -0.02 3.07; H3 -0.62 0.92 2.25; H4 1.03 -0.67 1.04; N5 -0.93 -1.16 2.18; H6 -0.36 -2.02 2.25; H7 -1.55 -1.16 3.00; Sc(s) 0.52 0.97 0.07; Si(s) 0.75 -1.71 -0.49; Sc(s) -1.94 -1.64 0.10"}}, "notes": ["No barrier was sought between the gas and its adsorbed state."], "run_times": ["a search for a fragment's poses with the learned potential PET-MAD (71 atoms): 123 s on 16 vCPUs (Intel Xeon).", "a search for a step's saddles with the learned potential PET-MAD (71 atoms): 909 s on 16 vCPUs (AMD EPYC).", "rev-vdW-DF2 search for a saddle and its ends in our DFT code, with the learned potential PET-MAD choosing the steps (71 atoms): 677 s on 16 vCPUs (AMD EPYC).", "rev-vdW-DF2 relaxation of a slab in our DFT code (64 atoms): 66 s on 16 vCPUs (Intel Xeon).", "rev-vdW-DF2 single point on a slab in our DFT code, with a search for lower electronic states, 3 runs (64 to 71 atoms): 26 to 293 s each on 16 vCPUs (AMD EPYC, Intel Xeon).", "r²SCAN+rVV10 single point on a slab in our DFT code, with a search for lower electronic states, 2 runs (64 to 71 atoms): 99 to 157 s each on 16 vCPUs (AMD EPYC, Intel Xeon).", "optB88-vdW single point on a slab in our DFT code, with a search for lower electronic states, 2 runs (64 to 71 atoms): 34 to 57 s each on 16 vCPUs (AMD EPYC).", "RPBE single point on a slab in our DFT code, with a search for lower electronic states, 2 runs (64 to 71 atoms): 34 to 48 s each on 16 vCPUs (AMD EPYC, Intel Xeon).", "searches for saddles and their ends with a learned potential, and not DFT (71 atoms): 12 s on one shared H100.", "rev-vdW-DF2 force constants of an adsorbate by finite differences in our DFT code, 2 runs (71 atoms): 423 to 570 s each on 16 vCPUs (AMD EPYC, Intel Xeon)."]}